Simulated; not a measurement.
{"formula": "SmRhSn", "space_group": "P-62m", "property": "thermal expansion", "method": {"name": "the quasi-harmonic approximation to first order (Grüneisen's relation), by finite displacements in r²SCAN", "program": "Our DFT code for the forces and stresses, with our own scripts for the phonons and their sums", "known_error": "In our test of r²SCAN on 24 metals, mostly elements, the mean coefficient near 300 K was typically 10% from the measured one, and nine in ten were within 27%, while along an axis r²SCAN and PBEsol differed by up to 7 × 10⁻⁶/K in seven metals, and by 17 in a layered one."}, "notes": ["The phonons are frozen waves at 2 special wavevectors, in supercells of up to 36 atoms, with the crystal pulled and pushed by up to 0.8%.", "The modes and the stiffness are kept as at 0 K, so above 300 K a real crystal's coefficient usually rises further than these do.", "The full quasi-harmonic approximation, which lets the crystal soften as it swells, is no surer than the first order. Here the full approximation takes each frequency as a straight line in the strain. In our test on seven cubic crystals, a fifth to a third of its rise over the first-order value came from that simplification.", "In our test, a finer set of wavevectors typically moved the Grüneisen parameter of a group of modes by under 0.1, but by up to 0.4, and its mean frequency by up to 6%.", "The listed modes are at the volume of 0 K, and their Grüneisen parameters are for pressure from all sides. A single mode's is less sure than a group's, above all at a low frequency.", "In a metal the axes are much less sure than their mean.", "Left out are defects, melting and other changes of phase, and any anharmonicity beyond the modes' shift with strain.", "A mean coefficient is over the directions, and at one temperature unless a range is named. The bulk moduli are Reuss's bound. Those at 0 and 300 K are the static lattice's at those temperatures' volumes, so they have only the softening that comes from swelling. The modes are grouped by frequency, and their Grüneisen parameters are weighted by heat capacity. Those, the thermal pressures and any compliances are at the volume of 0 K with zero-point motion, and the mean coefficient is the thermal pressure over three times the modulus there.", "Wavevectors q are in the reciprocal axes of the conventional cell.", "Our tests of these vibrations against measurement had no crystal with a partly filled 4f shell in the core.", "The values leave out spin–orbit coupling.", "The remaining notes are on the crystal's structure and ground state.", "Sm is calculated as trivalent, with its 4f electrons held in the core, so their moment and levels are left out. Its PAW file is pslibrary's, regenerated with an added f projector that was set by agreement with VASP.", "The ground state's values with spin–orbit coupling are our DFT code's without it, plus the changes that VASP finds in r²SCAN, since our DFT code can't add it with our PAW files that hold 4f electrons in the core."], "caution": "Some of these results are doubtful; see the notes after them.", "values": {"mean_linear_expansion_at_300_K_1e-6_per_K": 11.3, "expansion_by_axis_at_300_K_1e-6_per_K": {"a": 23, "b": 23, "c": -11.9}, "thermal_pressure_by_axis_at_300_K_MPa_per_K": {"a": 4.0, "b": 4.0, "c": 3.3}, "compliances_at_0_K_per_TPa": {"S11 + S12": 19.3, "S13": -16.3, "S33": 35.8}, "mean_linear_expansion_by_temperature_1e-6_per_K": {"100 K": 9.1, "200 K": 10.9, "300 K": 11.3, "400 K": 11.5, "500 K": 11.6, "700 K": 11.7, "1000 K": null, "1300 K": null}, "mean_linear_expansion_from_300_to_1000_K_1e-6_per_K": null, "fully_quasi_harmonic_expansion_at_300_K_1e-6_per_K": 12.6, "electrons_part_of_expansion_1e-6_per_K": 0.1, "mean_gruneisen_parameter_at_300_K": 1.97, "mean_frequency_by_third_of_the_modes_cm-1": {"lowest": 75, "middle": 110, "highest": 154}, "gruneisen_parameter_by_third_of_the_modes": {"lowest": 1.7, "middle": 2.1, "highest": 2.2}, "part_of_mean_expansion_by_third_of_the_modes_1e-6_per_K": {"lowest": 3.2, "middle": 4.0, "highest": 4.1}, "thermal_pressure_at_300_K_MPa_per_K": 3.7, "zero_point_swelling_percent_of_volume": 0.29, "volume_at_300_K_Å3_per_atom": 21.9, "density_at_300_K_g_per_cm3": 9.4, "static_bulk_modulus_GPa": 113, "bulk_modulus_at_0_K_GPa": 110, "bulk_modulus_at_300_K_GPa": 102, "heat_capacity_at_constant_pressure_at_300_K_J_per_K_mol_atoms": 25.3, "specific_heat_at_300_K_J_per_g_K": 0.204, "electrons_part_of_heat_capacity_J_per_K_mol_atoms": 0.5, "calculated_wavevectors": [{"at": "q = (0, 0, 1/4)", "percent_of_zone": 50.0, "modes_as_cm-1_and_gruneisen_parameter": [[45, 1.9], [45, 1.9], [74, 1.9], [79, 1.7], [79, 1.7], [87, 2.1], [87, 2.1], [87, 0.8], [93, 1.6], [97, 1.8], [97, 1.8], [101, 2.7], [106, 2.1], [106, 2.1], [110, 1.3], [116, 2.4], [120, 2.2], [120, 2.2], [138, 1.8], [142, 2.4], [142, 2.4], [150, 2.3], [150, 2.3], [161, 1.8], [162, 2.3], [162, 2.3], [192, 2.26]]}, {"at": "q = (1/2, 0, 1/4)", "percent_of_zone": 50.0, "modes_as_cm-1_and_gruneisen_parameter": [[54, 1.3], [58, 0.6], [63, 1.9], [64, 1.7], [83, 2.0], [83, 2.1], [87, 1.6], [93, 1.9], [95, 1.3], [98, 1.8], [102, 2.0], [105, 2.2], [106, 2.7], [110, 2.0], [115, 1.9], [119, 2.2], [120, 2.4], [128, 2.0], [131, 2.0], [137, 2.6], [141, 2.1], [147, 2.2], [149, 2.0], [159, 2.5], [160, 2.3], [164, 2.0], [193, 2.26]]}]}, "structure": {"cell": {"a": 7.551, "c": 3.948}, "sites": [["Sm", "3f", 0.4101, 0, 0], ["Rh", "1a", 0, 0, 0], ["Rh", "2d", "1/3", "2/3", 0.5], ["Sn", "3g", 0.7438, 0, 0.5]], "relaxed_in": "r²SCAN", "starting_structure": "a calculated one from the Materials Project"}, "ground_state": {"method": "r²SCAN", "program": "our DFT code", "energy_above_hull_meV_per_atom": 0, "magnetic_order_without_4f_moments": "none"}, "notes_on_the_results": {"notes": ["The wavevectors were chosen by the learned potential PET-OMat, which gives 11.8 × 10⁻⁶/K for the mean coefficient at 300 K, on a structure that the potential relaxed and DFT didn't. To judge by it, this set may miss the mean coefficient by 0.1 × 10⁻⁶/K, and an axis by 1.2.", "By 1000 K its length along an axis has changed by over 1.7%, beyond which this first-order theory isn't trusted. At face value, and if the crystal stays solid, its mean coefficients in 10⁻⁶/K are 11.8 at 1000 K, 11.9 at 1300 K and an average of 11.6 from 300 to 1000 K, none of which is counted as a result.", "No mode at these wavevectors has a negative Grüneisen parameter.", "In DFT the crystal has no imaginary mode at the wavevectors that were calculated for these numbers, near the volume that zero-point motion gives it. The electrons are smeared by 0.25 eV, which can hide an instability that comes from states near the Fermi level. The crystal is stable throughout the zone in the learned potential PET-OMat, on a structure that the potential relaxed and DFT didn't.", "Sm keeps one valence at every temperature here, though in some real metals that changes, and the volume with it.", "The expansion and the heat capacity lack the part of the 4f electrons that are held in the core.", "A separate calculation of its harmonic spectrum, by frozen waves, found no imaginary mode at its own wavevectors.", "The remaining notes are on the crystal's structure and ground state.", "Learned potentials relaxed some other structures of this formula and put them higher, and DFT didn't calculate them, so one may still be lower."]}, "run_times": {"this_property": ["The learned potential PET-OMat, relaxation, and quasi-harmonic phonons in supercells (9-atom unit cell): 55 s on 4 vCPUs (Intel Xeon).", "Our DFT code, r²SCAN single point, 14 runs (9 atoms, 396 k-points): 31 to 57 s each on 4 vCPUs (Intel Xeon), summing to 9.7 min.", "Our DFT code, r²SCAN single point, 44 runs (36 atoms): from 68 s to 5.0 min (both of those: 45 k-points) on 16 vCPUs, summing to 1.7 h.", "Together these used 28 vCPU-hours."]}}